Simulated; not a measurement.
{"step": "AlH(N(CH3)3)* → AlH* + N(CH3)3*", "face": "η₂-CuAl(001)", "about": "Part of a network of reactions for the thermal atomic layer deposition of CuAl on itself. The slab was cut from the crystal at rev-vdW-DF2's lattice (a = 12.064, b = 4.085, c = 6.914 Å), and is 11.3 Å thick, with its lowest 70% of atoms held and Al and Cu outermost. That cell is monoclinic, with β = 124.9°. In rev-vdW-DF2 it had the lowest surface energy of 43 endings of 6 low-index faces that aren't polar, each in its smallest cell, at chemical potentials midway between those of the film's equilibria with its two neighbouring solids. In rev-vdW-DF2's tests of this slab with Cl, CO and an adatom, a finer k-mesh than the energies' moved an energy of adsorption by up to 0.02 eV (1.6%), a wider cell (where the site was the same) by 0.01 eV (1.1%), and more held layers by 0.05 eV (3.6%), where the percentages are of those energies' mean size. The film is taken to be this form of the crystal, though it may grow in another, or be amorphous.", "method": "Plane-wave PAW DFT in our DFT code. rev-vdW-DF2 made the structures and vibrations, from starts that learned potentials proposed, and r²SCAN+rVV10, optB88-vdW and RPBE are single points on those structures. optB88-vdW is close kin to rev-vdW-DF2, so their agreement shows little, and RPBE has no dispersion, so it binds large fragments too weakly. A star marks what is adsorbed. Each fragment is alone in its cell on a clean face, where a film that grows is crowded and rough. Energies are electronic, with no zero-point energy unless they say so. The slab is Al60Cu55, with its lowest 80 atoms held, in a cell of 1.23 nm² by 30 Å, with a dipole correction. Its k-mesh is 2×2 shifted for structures and 3×3 shifted for energies, which are extrapolated from a Gaussian smearing of 0.2 eV. Each energy had a search for lower electronic states. rev-vdW-DF2's also tested for a magnet, and the other methods have spin only where it found one. Wavenumbers are with the slab held still, so by the reduced mass the stretch of a bond to one of its atoms is too low, by up to about half where that atom is much the lighter. Reactants and products are each at their lowest found, and apart, from runs that aren't among those timed here. Atoms count as bonded within 1.22 times the sum of their covalent radii plus 0.1 Å, and hollows of different stacking aren't told apart.", "search": "The learned potential PET-MAD began 18 scans and 40 guesses with the bonds half made, and refined the lowest, which it also tried at 24 other places. Another learned potential climbed from 32 copies of the lowest tops. DFT tried 3 of the lowest paths, and a lower one may exist. Moves between sites and conformers are taken to be faster than the step. One calculator jumped between all these structures, which is the likely cause of any warning on its trajectory's energy.", "known_errors": ["Against 15 barriers of small molecules on Ru, Rh, Ir and NiAl, derived from measurements (three are those of functionals that match molecular beams, one of them RPBE), the mean absolute error was 0.41 eV (46% of the mean size) in rev-vdW-DF2, 0.50 (55%) in r²SCAN+rVV10, 0.35 (39%) in optB88-vdW and 0.16 (18%) in RPBE. On average rev-vdW-DF2 put the 7 from the gas 0.56 eV (77%) too low, the 5 splittings on the surface 0.29 eV (31%) too low and the 3 recombinations 0.28 eV (22%) too high. In rev-vdW-DF2, 29 differences between them of over 0.2 eV (0.87 on average) were 58% off, and 86% had the right sign. So rev-vdW-DF2 missed our pass mark (0.2 eV and 25%, with differences under 50% off and 85% right in sign). RPBE met it. Trends between faces are barely tested. No measured case had a halogen, a precursor or a large ligand, or was on Mo or a silicide.", "In all 26 whole reactions that were checked against tabulated enthalpies (of metal halides, carbonyls and RuO₄), all four methods put the way from the gaseous precursor to the film too far uphill, by a mean 1.6 to 1.9 eV a molecule (47% to 57% of the mean size). Their spread doesn't show this error, and how it's shared among the steps is unknown.", "A random 162 steps were searched again on PET-MAD alone, about three times as hard and from another seed. In rev-vdW-DF2 its top was over 0.1 eV lower (about 14% of a typical barrier) in 24, and that much higher in 11. Only 10 of the lower ones were converged saddles that lead to the products, and those were at most 0.5 eV lower.", "As a test of the program alone, VASP made r²SCAN+rVV10 single points on the same structures for 1099 steps of smaller fragments without spin. Its barriers differed from our DFT code's by a mean 0.004 eV (0.6% of their mean size), and by at most 0.03."], "outcome": "The top is a saddle that was converged on DFT's forces, with a negative curvature along its mode. DFT relaxations from its two sides gave the structures before and after it. Those could stop at 0.05 eV/Å, so either may be a shelf and no true minimum.", "top_above_the_reactants_eV": {"rev-vdW-DF2": 0.71, "r²SCAN+rVV10": 0.93, "optB88-vdW": 0.69, "RPBE": 0.63, "range": "0.30 eV, 41% of their mean size (0.24 eV without RPBE)"}, "reaction_energy_eV": {"rev-vdW-DF2": -0.16, "r²SCAN+rVV10": -0.07, "optB88-vdW": -0.18, "RPBE": 0.05, "range": "0.23 eV, 200% of their mean size (0.11 eV without RPBE)", "signs": "differ, but only by RPBE's"}, "rates": {"about": "By transition-state theory, at kT/h over the highest in free energy of the top and the two sides, with no tunnelling, diffusion or count of equivalent paths. Where two fragments meet, a constant is per site, and is to be multiplied by both coverages. The adsorbate's atoms vibrate harmonically on a rigid slab, with imaginary modes and those under 50 cm⁻¹ raised to that, which understates the entropy of what is loosely bound.", "°C": [200, 300, 400], "forward": {"rev-vdW-DF2_zero_point_change_to_the_top_eV": -0.08, "rev-vdW-DF2_prefactor_over_the_top_at_300_°C_per_s": "1.6e+13", "log10_rate_constant_per_s": {"rev-vdW-DF2": [6.4, 7.6, 8.5], "r²SCAN+rVV10": [4.1, 5.7, 6.9], "optB88-vdW": [6.6, 7.8, 8.6], "RPBE": [7.3, 8.4, 9.1], "range": [3.2, 2.7, 2.2], "range_without_RPBE": [2.5, 2.1, 1.7]}}, "backward": {"rev-vdW-DF2_zero_point_change_to_the_top_eV": -0.06, "rev-vdW-DF2_prefactor_over_the_top_at_300_°C_per_s": "3.9e+13", "log10_rate_constant_per_s": {"rev-vdW-DF2": [4.8, 6.4, 7.5], "r²SCAN+rVV10": [3.5, 5.3, 6.6], "optB88-vdW": [4.8, 6.4, 7.5], "RPBE": [8.0, 9.0, 9.8], "range": [4.5, 3.7, 3.2], "range_without_RPBE": [1.3, 1.1, 0.9]}}}, "in_rev-vdW-DF2": {"apart": {"AlH(N(CH3)3)*": "Al to 3 Al and 2 Cu; H to 1 Al", "AlH*": "Al to 3 Al and 2 Cu; H to 1 Al", "N(CH3)3*": "N to 1 Al"}, "along_the_path": {"before": {"eV_against_the_top_on_the_structures_mesh": -0.66, "parting_Al1–N6_Å": 2.1, "bonded": "Al to 3 Al and 2 Cu; H to 1 Al"}, "top": {"eV_against_the_top_on_the_structures_mesh": 0.0, "parting_Al1–N6_Å": 3.16, "bonded": "Al to 3 Al and 2 Cu; H to 1 Al"}, "after": {"eV_against_the_top_on_the_structures_mesh": -0.23, "parting_Al1–N6_Å": 3.51, "bonded": "Al to 3 Al and 2 Cu; N to 1 Al; H to 1 Al"}}, "at_the_top": {"bonds_to_the_slab_Å": {"Al1–Al(s)": [2.6, 2.7, 2.73], "Al1–Cu(s)": [2.65, 2.77], "H15–Al(s)": [1.75]}, "own_bonds_Å": {"C2–N6": 1.46, "N6–C7": 1.46, "N6–C11": 1.46, "Al1–H15": 1.78}, "bader_charge_e": -0.25, "bader_charges_e": {"Al1": 0.63, "C2": 0.33, "N6": -0.98, "C7": 0.33, "C11": 0.33}, "work_function_eV": {"clean": 4.09, "with_it": 3.78}, "d_band_centre_of_the_bonded_atoms_when_clean_eV": -3.68, "largest_move_of_a_slab_atom_Å": 0.28, "wavenumbers_cm-1": "37i 20 42 63 88 100 185 190 216 253 268 277 371 411 418 535 814 1025 1026 1035 1076 1080 1124 1164 1198 1255 1258 1383 1390 1417 1422 1424 1427 1441 1450 1453 2823 2832 2841 2936 2961 2963 2984 3004 3007", "structure_Å": "Al1 0.00 0.00 1.47; C2 1.12 -1.72 4.30; H3 1.52 -2.01 5.30; H4 0.34 -0.96 4.45; H5 0.65 -2.61 3.84; N6 2.16 -1.21 3.42; C7 3.18 -2.22 3.18; H8 3.94 -1.82 2.49; H9 3.70 -2.52 4.12; H10 2.73 -3.11 2.74; C11 2.75 0.02 3.95; H12 3.51 0.40 3.24; H13 3.23 -0.14 4.94; H14 1.97 0.79 4.06; H15 -1.40 1.08 1.64; Cu(s) -0.02 0.07 -1.30; Al(s) -1.43 1.79 0.05; Al(s) 2.21 -0.29 -0.10; Cu(s) 1.14 1.91 0.04; Al(s) -1.17 -1.99 0.27"}}, "run_times": ["a search for a fragment's poses with the learned potential PET-MAD (130 atoms): 691 s on 16 vCPUs (Intel Xeon).", "a search for a step's saddles with the learned potential PET-MAD (130 atoms): 928 s on 16 vCPUs (AMD EPYC).", "rev-vdW-DF2 search for a saddle and its ends in our DFT code, with the learned potential PET-MAD choosing the steps, 2 runs (130 atoms): 156 to 1,254 s each on 16 vCPUs (AMD EPYC).", "rev-vdW-DF2 relaxation of a slab in our DFT code (115 atoms): 109 s on 16 vCPUs (Intel Xeon).", "rev-vdW-DF2 single point on a slab in our DFT code, with a search for lower electronic states, 3 runs (115 to 130 atoms): 36 to 1,368 s each on 16 vCPUs (AMD EPYC, Intel Xeon).", "r²SCAN+rVV10 single point on a slab in our DFT code, with a search for lower electronic states, 2 runs (115 to 130 atoms): 228 to 308 s each on 16 vCPUs (AMD EPYC).", "optB88-vdW single point on a slab in our DFT code, with a search for lower electronic states, 2 runs (115 to 130 atoms): 135 to 359 s each on 16 vCPUs (Intel Xeon).", "RPBE single point on a slab in our DFT code, with a search for lower electronic states, 2 runs (115 to 130 atoms): 72 to 85 s each on 16 vCPUs (AMD EPYC).", "searches for saddles and their ends with a learned potential, and not DFT (130 atoms): 26 s on one shared H100.", "rev-vdW-DF2 force constants of an adsorbate by finite differences in our DFT code, 3 runs (130 atoms): 745 to 1,440 s each on 16 vCPUs (AMD EPYC, Intel Xeon)."]}